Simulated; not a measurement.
{"formula": "Sr6Pd3Ag", "space_group": "P2_1/m", "property": "electric field gradients and quadrupole couplings", "method": {"name": "r²SCAN", "program": "our DFT code", "known_error": "In our tests on 74 crystals, 83 quadrupole couplings of various elements lay typically 10% from the measured ones, and within 25% four times in five, though small ones can be far off."}, "notes": ["The gradients are for atoms at rest. Vzz is the tensor's principal value of largest size. A coupling is the size of eQVzz/h, for the isotope's tabulated quadrupole moment Q (Stone, IAEA, INDC(NDS)-0833, 2021). A site's number counts its element's sites in the structure's order."], "caution": "Some of these results are doubtful; see the notes after them.", "structure": {"cell": {"a": 11.168, "b": 4.327, "c": 15.267, "beta": 110.06}, "sites": [["Sr", "2e", 0.016, 0.25, 0.1142], ["Sr", "2e", 0.2438, 0.25, 0.8147], ["Sr", "2e", 0.3339, 0.25, 0.5933], ["Sr", "2e", 0.3493, 0.25, 0.3306], ["Sr", "2e", 0.6361, 0.25, 0.9198], ["Sr", "2e", 0.9382, 0.25, 0.5914], ["Pd", "2e", 0.1718, 0.25, 0.9867], ["Pd", "2e", 0.5869, 0.25, 0.5234], ["Pd", "2e", 0.8387, 0.25, 0.3505], ["Ag", "2e", 0.5737, 0.25, 0.2328]], "relaxed_in": "r²SCAN", "starting_structure": "a calculated one from the Alexandria database"}, "values": {"sites": {"Sr1": {"Vzz_1e21_V_per_m2": 1.13, "asymmetry": 0.55, "isotope": "87Sr", "quadrupole_coupling_size_MHz": 8.32, "highest_NQR_line_MHz": 1.35}, "Sr2": {"Vzz_1e21_V_per_m2": 4.95, "asymmetry": 0.42, "isotope": "87Sr", "quadrupole_coupling_size_MHz": 36.5, "highest_NQR_line_MHz": 6.0}, "Sr3": {"Vzz_1e21_V_per_m2": 6.72, "asymmetry": 0.04, "isotope": "87Sr", "quadrupole_coupling_size_MHz": 49.6, "highest_NQR_line_MHz": 8.26}, "Sr4": {"Vzz_1e21_V_per_m2": 3.13, "asymmetry": 0.66, "isotope": "87Sr", "quadrupole_coupling_size_MHz": 23.1, "highest_NQR_line_MHz": 3.71}, "Sr5": {"Vzz_1e21_V_per_m2": 4.83, "asymmetry": 0.31, "isotope": "87Sr", "quadrupole_coupling_size_MHz": 35.7, "highest_NQR_line_MHz": 5.9}, "Sr6": {"Vzz_1e21_V_per_m2": -2.55, "asymmetry": 0.14, "isotope": "87Sr", "quadrupole_coupling_size_MHz": 18.8, "highest_NQR_line_MHz": 3.13}, "Pd1": {"Vzz_1e21_V_per_m2": 1.2, "asymmetry": 0.53, "Vzz_axis": "at 46° to its shortest bond (to Sr)", "isotope": "105Pd", "quadrupole_coupling_size_MHz": 19.2, "highest_NQR_line_MHz": 5.49}, "Pd2": {"Vzz_1e21_V_per_m2": 8.83, "asymmetry": 0.17, "Vzz_axis": "along c", "isotope": "105Pd", "quadrupole_coupling_size_MHz": 141, "highest_NQR_line_MHz": 42.0}, "Pd3": {"Vzz_1e21_V_per_m2": 5.41, "asymmetry": 0.57, "Vzz_axis": "along b", "isotope": "105Pd", "quadrupole_coupling_size_MHz": 86.4, "highest_NQR_line_MHz": 24.5}, "Ag": {"Vzz_1e21_V_per_m2": -6.07, "asymmetry": 0.04}}}, "ground_state": {"method": "r²SCAN", "program": "our DFT code", "energy_above_hull_meV_per_atom": 56, "magnetic_order": "none"}, "notes_on_the_results": {"notes": ["At Pd1, a coarser mesh of k-points changes the gradient by 5%.", "By Löwdin's projections, Pd1's d orbitals hold 9.48 electrons, and dxy + dx²−y² − (dxz + dyz)/2 − dz² is 0.00, with z along the axis of Vzz; Pd2's d orbitals hold 9.47 electrons, and dxy + dx²−y² − (dxz + dyz)/2 − dz² is 0.00, with z along the axis of Vzz; Pd3's d orbitals hold 9.50 electrons, and dxy + dx²−y² − (dxz + dyz)/2 − dz² is 0.00, with z along the axis of Vzz. These counts move charge from anions to cations, so they compare only between sites with like neighbours, and to about 0.03 electron. A positive imbalance makes Vzz more positive, but uneven p orbitals, which aren't counted, often outweigh it.", "The gradient at Pd1, Pd2 and Pd3 is what is left of large parts that cancel. In our repeats of gradients over 0.3 × 10²¹ V/m² that passed our other checks, our DFT code's and VASP's sizes differed by over a quarter at 3 of 36 sites of Pd and 12 of 55 of Pt.", "At Sr1, Sr2, Sr3, Sr4, Sr5, Sr6 and Ag, a coarser mesh of k-points may change the gradient by up to a quarter, or by 0.04 × 10²¹ V/m² where it is small."]}, "run_times": {"this_property": ["Our DFT code, r²SCAN single point with electric field gradients, 2 runs (20 atoms): 27 s (144 k-points) and 2.3 min (264 k-points) on 16 vCPUs.", "Our DFT code, r²SCAN single point (20 atoms, 144 k-points): 39 s on 16 vCPUs (AMD EPYC).", "Together these used 55 vCPU-minutes."]}}